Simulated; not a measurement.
{"material": "A free film of polar orthorhombic (Pca2₁) ZrO2 with (001) faces, 6 layers of cations thick, at its crystal's own lattice, with 1 × (OH⁻ added on the polarisation's positive face and H⁺ added on its negative one) in the cell", "series": ["A free film of a compound in the phase polar orthorhombic (Pca2₁) with (001) faces, 6 layers of cations thick, at its crystal's own lattice, with 1 × (OH⁻ added on the polarisation's positive face and H⁺ added on its negative one) in the cell. What changes is the compound.", "A free film of polar orthorhombic (Pca2₁) ZrO2 with (001) faces, 6 layers of cations thick, at its crystal's own lattice. What changes is what cancels the polarisation's bound charge.", "A free film of polar orthorhombic (Pca2₁) ZrO2 with (001) faces, at its crystal's own lattice, with 1 × (OH⁻ added on the polarisation's positive face and H⁺ added on its negative one) in the cell. What changes is the thickness.", "A free film of polar orthorhombic (Pca2₁) ZrO2 with (001) faces, 6 layers of cations thick, with 1 × (OH⁻ added on the polarisation's positive face and H⁺ added on its negative one) in the cell. What changes is the strain.", "A free film of polar orthorhombic (Pca2₁) ZrO2 with (001) faces, 6 layers of cations thick, at its crystal's own lattice, with n × (OH⁻ added on the polarisation's positive face and H⁺ added on its negative one) in the cell. What changes is the number n."], "method": "Plane-wave PAW DFT in VASP 6.6.1, with static nuclei and a 600 eV cutoff, on a neutral periodic film of Zr12O25H2 with 14 Å of vacuum and a dipole correction. It was cut from the crystal's r²SCAN+rVV10 structure (indexed on a cell of 5.273, 5.062 and 5.085 Å at 90.0°, 90.0° and 90.0°), with a face of 5.062 × 5.273 Å at 90.0°. Energies are on a 2×2 k-mesh that is shifted off Γ. Levels are on a 2×2 one with Γ, which can miss a band's edge, and so are HSE06's energies, as differences from r²SCAN+rVV10's. One-shot HSE06 is HSE06's energy and levels on r²SCAN+rVV10's orbitals, without self-consistency. There is no vibrational energy, substrate or electrode. The learned potential PET-MAD, with an electrostatic term of ours, relaxed 792 arrangements of a face on 1 cut of the crystal, with the inside held, and then 45 whole films. It also relaxed 2 starts made from the forms that like films take at another thickness or strain, in a smaller cell or in a like compound. With steps from PET-MAD, r²SCAN+rVV10 relaxed 3 structures, and this is the lowest that keeps the phase. The others ended +0.02 and +0.11 eV from it. No larger cell was searched, and no other phase unless this film or a like one fell into it. Every atom was free, with no symmetry. The other functionals' values are single points on that structure and on its crystal's. By our own marks, a film keeps its phase if at most a twentieth of its middle layers' bonds break, as few are new, and as vectors they lie within 0.35 Å of the crystal's on average. A bond that moves by over 1.2 Å counts as broken.", "known_errors": ["We have no measured energy for this sort of ending.", "The crystals' ionisation energies in HSE06, one-shot or self-consistent, against 9 from photoemission on oxides and GaN: 7% off on average (our mark is 10%), and 3 are too large in size; the changes between them are 71% off (mark 50%), and 24 of 27 go the right way. This missed our marks.", "A search with twice the effort, from another seed, found a lower form, by over 0.02 J/m², in 3 of 34 films with an ending or moved ions that keep their phase. The largest gain was 0.09 J/m², or 8% of their mean surface energy.", "The records give the forms so found, but a film with no such start may have missed as much.", "With hydrogen on the faces, the levels depend on which of several nearly tied arrangements is lowest. In 33 of our first 94 watered films with several forms, those within 0.1 eV of each other differed by over 0.5 eV in the vacuum's step, and by up to 1.9 eV, or 30% of an ionisation energy.", "In PBEsol, Quantum ESPRESSO's energies for each area differ from VASP's by 1.1% on average, in 82 of our bare films.", "On average over the 319 of our bare ZrO2 films that had both, one-shot HSE06 differs from self-consistent HSE06 by 0.2% in the energy for each area, +0.05 eV (+0.6%) in the ionisation energy and +0.12 eV (+2.4%) in the gap."], "doubts": ["Some of these results are doubtful; see the notes after them."], "thickness_at_the_crystal's_density_nm": 1.53, "r²SCAN+rVV10_phase": "Of the 42 bonds that its middle has as cut, it has broken 0, and it has made 0 new. As vectors they lie 0.07 Å from the crystal's. The coordination there is 6.8. So it keeps its phase.", "energies": {"about": "The film's energy over that of its crystal and the gases, for the area of its two faces, so it's their mean. The cell takes up 1 H2O, as free molecules at 0 K.", "surface_energy_J_per_m2": {"r²SCAN+rVV10": 1.414, "r²SCAN": 1.231, "PBEsol": 1.149, "LDA": 1.253, "one-shot HSE06": 1.176, "HSE06": 1.174, "spread_as_percent_of_the_main_value": 19}, "the_compound's_usual_phase": "monoclinic (P2₁/c)", "the_film's_energy_over_that_phase's_crystal_and_the_gases_meV_per_cation": {"r²SCAN+rVV10": 427.4, "r²SCAN": 391.9, "PBEsol": 371.4, "LDA": 388.1, "one-shot HSE06": 388.9, "HSE06": 388.7}, "its_own_crystal's_part_of_that_meV_per_cation": {"r²SCAN+rVV10": 34.8, "r²SCAN": 50.0, "PBEsol": 52.3, "LDA": 40.1, "one-shot HSE06": 62.4, "HSE06": 62.7}, "energy_of_the_change_from_the_bare_film_eV": {"for": "each pair of charges", "r²SCAN+rVV10": -1.026, "r²SCAN": -0.649, "PBEsol": -0.746, "LDA": -1.479, "one-shot HSE06": -0.334, "HSE06": -0.338, "methods_agree_on_the_sign": "yes"}}, "r²SCAN+rVV10_stress": {"about": "The film's stress beyond its crystal's, as the mean of its two faces. It's positive where a face would shrink, and x is along the cell's first axis.", "surface_stress_N_per_m": {"xx": 1.96, "yy": -0.38, "xy": 2.36}}, "r²SCAN+rVV10_polarisation": {"the_crystal's_bound_charge_by_formal_charges": "0.91 e on each face of the cell (55 μC/cm²), positive on the bottom", "opposite_charge_of_the_moved_ions_e": 1, "cations'_mean_shift_against_the_anions_along_x_y_and_the_normal_A": {"in_the_crystal": [0.0, 0.0, -0.289], "in_the_film's_middle": [0.003, -0.002, -0.32]}, "about_that_shift": "The film's is the crystal's, plus the mean change in each middle cation's offset from the centre of the 8 anions that are its nearest in the unstrained crystal.", "that_shift_in_the_middle_along_the_crystal's_as_percent_of_it": 111}, "levels_eV": {"the_top's_vacuum_over_the_bottom's": {"r²SCAN+rVV10": 0.04, "r²SCAN": 0.04, "PBEsol": 0.01, "LDA": 0.01, "HSE06": -0.02}, "about_the_edges": "Against the vacuum beside each face. The film's own edges are its last filled and first empty levels, wherever in the film they lie. The crystal's edges are those of the bulk, placed by the mean potential at the middle layers' cations, so they leave out surface states and confinement.", "the_film's_own_edges": {"r²SCAN+rVV10": {"top": {"ionisation_energy": 6.45, "electron_affinity": 2.81}, "bottom": {"ionisation_energy": 6.42, "electron_affinity": 2.79}, "gap": 3.63}, "one-shot HSE06": {"top": {"ionisation_energy": 7.23, "electron_affinity": 2.34}, "bottom": {"ionisation_energy": 7.2, "electron_affinity": 2.31}, "gap": 4.89}, "HSE06": {"top": {"ionisation_energy": 7.19, "electron_affinity": 2.34}, "bottom": {"ionisation_energy": 7.21, "electron_affinity": 2.36}, "gap": 4.85}}, "the_crystal's_edges": {"r²SCAN+rVV10": {"top": {"ionisation_energy": 6.8, "electron_affinity": 2.42}, "bottom": {"ionisation_energy": 6.78, "electron_affinity": 2.39}, "gap": 4.38}, "one-shot HSE06": {"top": {"ionisation_energy": 7.55, "electron_affinity": 1.94}, "bottom": {"ionisation_energy": 7.52, "electron_affinity": 1.92}, "gap": 5.61}, "HSE06": {"top": {"ionisation_energy": 7.49, "electron_affinity": 1.99}, "bottom": {"ionisation_energy": 7.51, "electron_affinity": 2.01}, "gap": 5.51}}}, "r²SCAN+rVV10_structure": {"about": "Coordinations are Hoppe's effective ones, with their weighted bond lengths. An anion's charge is Bader's, with its hydrogens'. A face's anions are those down to 1.2 Å under its outer layer of cations.", "space_group_within_0.05_A": "P1", "its_cut_leaves_two_like_faces": false, "the_crystal": {"coordination": 6.8, "bond_A": 2.148, "bader_charge_e": 2.68, "anions": ["4 O on 3 cations at 2.12 Å, -1.33 e", "4 O on 4 cations at 2.19 Å, -1.35 e"]}, "layers_of_cations_from_the_top": {"coordination": [5.7, 6.6, 6.8, 6.7, 6.8, 5.5], "bond_A": [2.11, 2.148, 2.149, 2.149, 2.151, 2.094], "bader_charge_e": [2.63, 2.68, 2.68, 2.68, 2.68, 2.64]}, "spacings_between_them_A": [2.508, 2.553, 2.526, 2.526, 2.441], "their_changes_from_the_crystal's_percent": [-1.3, 0.4, -0.6, -0.6, -4.0], "each_face's_anions_and_any_foreign_ones_inside": {"top": ["1 O on 2 cations at 2.01 Å, -1.24 e", "2 O on 3 cations at 2.18 Å, -1.35 e", "1 OH on 2 cations at 2.19 Å, -0.68 e"], "bottom": ["2 O on 2 cations at 2.00 Å, -1.29 e", "1 O on 4 cations at 2.22 Å, -1.37 e", "1 OH on 2 cations at 2.25 Å, -0.71 e"]}, "cell_A": [[5.062, 0.0, 0.0], [0.0, 5.273, 0.0], [0.0, 0.0, 29.9]], "fractional_positions": {"H": "0.5595 0.3935 0.7655; 0.2786 0.3918 0.2345", "O": "0.4758 0.2759 0.7452; 0.5082 0.7661 0.7398; 0.9232 0.3609 0.6819; 0.0533 0.8571 0.6808; 0.4485 0.2261 0.6594; 0.5286 0.7305 0.6560; 0.0693 0.6213 0.5944; 0.9181 0.1202 0.5943; 0.4549 0.2583 0.5748; 0.5335 0.7581 0.5733; 0.0714 0.8642 0.5102; 0.9205 0.3634 0.5099; 0.4544 0.2269 0.4897; 0.5368 0.7277 0.4883; 0.0781 0.6157 0.4272; 0.9152 0.1159 0.4257; 0.4525 0.2551 0.4055; 0.5380 0.7554 0.4023; 0.8964 0.3870 0.3459; 0.0781 0.8735 0.3458; 0.4315 0.2347 0.3225; 0.5226 0.7329 0.3134; 0.8703 0.0967 0.2741; 0.0601 0.6270 0.2587; 0.4194 0.2645 0.2376", "Zr": "0.6969 0.0076 0.7012; 0.2851 0.5322 0.6996; 0.7386 0.4554 0.6175; 0.2578 0.9621 0.6155; 0.7258 0.0223 0.5312; 0.2663 0.5236 0.5311; 0.7306 0.4577 0.4467; 0.2612 0.9606 0.4466; 0.2615 0.5255 0.3632; 0.7203 0.0288 0.3611; 0.2277 0.9668 0.2808; 0.7345 0.4440 0.2802"}}, "notes_on_the_results": {"doubts": ["The bare film leaves this phase, so the energy of the change from it includes that, and is only rough. "]}, "run_times": ["a crystal's r²SCAN+rVV10 relaxation in VASP, with steps from PET-MAD, 2 runs (12 atoms): 274 to 1,361 s each on 16 vCPUs (AMD EPYC).", "a search of the faces with the learned potential PET-MAD, 5 runs (36 to 39 atoms): 201 to 636 s each on 16 vCPUs (AMD EPYC, Intel Xeon).", "a film's r²SCAN+rVV10 relaxation in VASP, with steps from PET-MAD, 15 runs (36 to 39 atoms): 557 to 2,523 s each on 16 vCPUs (AMD EPYC, Intel Xeon).", "relaxations with the learned potential PET-MAD, 3 runs (36 to 39 atoms): 22 to 82 s each on 8 vCPUs (AMD EPYC, Intel Xeon).", "a film's single points in VASP, in r²SCAN+rVV10, r²SCAN, PBEsol and the LDA, with Bader's charges by critic2, 2 runs (36 to 39 atoms): 558 to 629 s each on 16 vCPUs (AMD EPYC).", "a film's one-shot HSE06 single point in VASP, after one in r²SCAN+rVV10, 2 runs (36 to 39 atoms): 333 to 393 s each on 16 vCPUs (AMD EPYC).", "a film's HSE06 single point in VASP, after one in r²SCAN+rVV10, 2 runs (36 to 39 atoms): 1,813 to 2,166 s each on 32 vCPUs (AMD EPYC).", "a crystal's single points in VASP, in r²SCAN+rVV10, r²SCAN, PBEsol and the LDA, with Bader's charges by critic2 (12 atoms): 222 s on 8 vCPUs (AMD EPYC).", "a crystal's one-shot HSE06 single point in VASP, after one in r²SCAN+rVV10, 3 runs (12 atoms): 152 to 197 s each on 8 vCPUs (AMD EPYC).", "a crystal's HSE06 single point in VASP, after one in r²SCAN+rVV10 (12 atoms): 718 s on 16 vCPUs (AMD EPYC).", "a crystal's single points in VASP, in r²SCAN+rVV10, r²SCAN, PBEsol and the LDA, with Bader's charges by critic2, 2 runs (12 atoms): 179 to 240 s each on 16 vCPUs (AMD EPYC).", "a crystal's HSE06 single point in VASP, after one in r²SCAN+rVV10, 2 runs (12 atoms): 1,148 to 1,197 s each on 32 vCPUs (AMD EPYC).", "a molecule's r²SCAN+rVV10 relaxation in VASP, and its single points in the other functionals (3 atoms): 457 s on 16 vCPUs (AMD EPYC)."]}